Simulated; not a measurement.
{"formula": "Rb2GeS3", "space_group": "C2/m", "property": "point defect", "of": {"defect": "Pm on Rb's site", "site": ["Rb", "4i", 0.082, 0, 0.3626]}, "method": {"name": "r²SCAN+rVV10 supercell at one k-point, searched from several starting structures in PBEsol, corrected for its size, and set against HSE06's band edges, with the 4f electrons of Pm held in the core, as many as Pm³⁺ has", "program": "VASP 6.6.1, with our DFT code for the band edges and the permittivity, and pydefect 0.10.1 for the correction", "known_error": "This sort of defect wasn't checked systematically, but donors' levels deeper than 0.1 eV were 0.4 eV from measured ones on average, and anion vacancies' 0.6 eV; any level at which the 4f shell of Pm gains or loses an electron is missing, and so is any charge that needs one; formation energies were 0.5 eV off for Schottky and Frenkel pairs, nearly all in halides, and a like calculation of neutral oxygen vacancies was 0.8 eV off."}, "notes": ["Charges from +2 to −4 were calculated, in a supercell of 48 atoms whose images lie 11.8 Å apart. There, at one mean-value k-point, away from Γ, VASP relaxed 27 defect structures with PBEsol, and then, with r²SCAN+rVV10, the best at each charge that the defect held. A relaxation stops, often at its first step in the second functional, once it is predicted to gain under 4 meV more in the first or 8 meV in the second, and that gain is counted. One that runs out of steps may have up to 50 meV left. The size correction (after Kumagai and Oba) uses a static permittivity of 6.2 to 7.6 by axis. Of two sites it is on the one that is lowest at a charge of +2, by 0.51 eV in PBEsol. Its other charges were started only there, and on another site its levels may differ.", "Only the nearest neighbours are listed, so longer bonds may be left out.", "The remaining notes are on the crystal's structure and ground state.", "The gap in r²SCAN+rVV10 is typically 20 to 30% too narrow, by our tests."], "caution": "Some of these results are doubtful; see the notes after them.", "structure": {"cell": {"a": 13.328, "b": 6.864, "c": 9.581, "beta": 124.89}, "sites": [["Rb", "4i", 0.082, 0, 0.3626], ["Rb", "4i", 0.3059, 0, 0.1844], ["Ge", "4i", 0.3804, 0, 0.8144], ["S", "4g", 0, 0.2552, 0], ["S", "4i", 0.2035, 0, 0.7739], ["S", "4i", 0.3873, 0, 0.5949]], "relaxed_in": "r²SCAN+rVV10", "starting_structure": "a measured one from the Crystallography Open Database"}, "values": {"stable_charges": null, "transition_levels": null, "formation_energy_with_fermi_level_at_valence_band_top_eV": null, "formation_energy_with_fermi_level_in_mid_gap_eV": null}, "ground_state": {"method": "r²SCAN+rVV10", "program": "our DFT code", "energy_above_hull_meV_per_atom": 0, "magnetic_order": "none"}, "notes_on_the_results": {"notes": ["The band edges are HSE06's, by our DFT code, 3.4 eV apart. Aligned by the mean electrostatic potential, HSE06's valence-band top lies 0.43 eV below r²SCAN+rVV10's, and its conduction-band bottom 0.33 eV above r²SCAN+rVV10's, whose gap is 2.64 eV with the supercell's settings. Unless it is said below, a deep level stays put while those edges move, so its depth changes by that edge's shift.", "The defect's levels aren't settled, since at a charge of −2, −3 and −4 the whole cell rearranged. Started from the same rearrangement, the perfect supercell gains nothing that matters in PBEsol, so the rearrangement is the defect's own, and reaches too far for this cell.", "The study goes on without counting those runs of the defect, so none of the numbers below is settled. That leaves no calculated state at a charge of −4, though one there may be stable. It may lie far lower, so any formation energy below may be far too high, and any charge beyond those that were calculated is a guess. As the Fermi level rises through the gap, the defect's charge goes from +2 to +1, then 0, then −2. (+2/+1) lies 1.82 eV above the valence-band top and 1.58 eV below the conduction-band bottom: its electron traps itself on and around one Ge (one with 4 S neighbours). That comes from the closed shell's own orbital, counted from the band edge, which avoids the self-interaction that spreads such a carrier. This level moves with that edge, so HSE06's shift is no part of its depth. In our tests an electron that spreads this far over its neighbours came out up to 1 eV deeper than in HSE06, where that charge often wasn't stable. (+1/0) isn't settled: it comes out 2.48 eV above the valence-band top and 0.91 eV below the conduction-band bottom, but would move towards the trapped electron's level by as much as that one is too deep. The crossing (+2/0) doesn't depend on that, and lies 2.15 eV above the valence-band top. (0/−2) lies 2.67 eV above the valence-band top and 0.73 eV below the conduction-band bottom. It takes more than one electron at once (negative U), and there the charge −1 lies 0.19 eV higher.", "At a charge of +2, it has 7 S at 2.82 to 3.29 Å and 1 Ge at 3.59 Å, where Rb had 7 S at 3.24 to 3.46 Å and 1 Ge at 3.85 Å. At a charge of 0, it has 7 S at 2.65 to 3.56 Å and 1 Ge at 3.54 Å, where Rb had 7 S at 3.24 to 3.46 Å and 1 Ge at 3.85 Å, and one S atom has moved 0.9 Å towards the defect's site. At a charge of −2, it has 7 S at 2.65 to 3.51 Å and 1 Ge at 3.55 Å, where Rb had 7 S at 3.24 to 3.46 Å and 1 Ge at 3.85 Å, and 2 S atoms have moved 0.7 to 0.9 Å off their sites. At a charge of +1 the defect has the trapped electron. 29% of its orbital is on one Ge, with 46% in all on four S and 11% on one Pm nearby. The Ge's 4 bonds to S, of 2.19 to 2.26 Å, lengthen by between 0.09 and 0.17 Å.", "Formation energy, not settled: 1.30 eV with the Fermi level in mid-gap (−2.10 eV at the valence-band top and 0.75 eV at the conduction-band bottom), under the conditions of growth that favour the defect most, with chemical potentials, counted from the elements at 0 K, of −4.77 eV for Pm and −2.08 eV for Rb, in equilibrium with elemental Ge and solid Pm₂S₃ (structure by analogy). Where the energy is below zero, the defect would form until it had moved the Fermi level.", "At a charge of +1 the defect can capture a hole from the valence-band top, which frees 1.82 eV. Its luminescence isn't settled, since its levels aren't, so these numbers are only for information. The atoms then move, by 4.6 amu^½ Å in mass-weighted distance, and give 1.01 eV to phonons, so the emission peaks at 0.81 eV. Of that relaxation, 0.33 eV is the correction for the cell's size, mostly for the ions' polarisation beyond it. The motion and its forces are only those within the cell. By the forces that set off that motion, the phonons' mean energy is 34 meV, and so the Huang–Rhys factor is 30. That makes the band 0.44 eV wide at half its height in the cold, and 0.57 eV at 300 K. The two states' parabolas cross 0.16 eV up, which is the classical barrier to capture without light. Any error in HSE06's gap passes into these energies.", "At a charge of −1, −2, −3 and −4 at least one starting structure didn't settle, or rearranged the whole cell, and is left out. The 4f electrons of Pm are held in the core, so any band edge, level or trapping that they would bring is left out.", "These further numbers aren't settled. States at a charge of −2, −3 and −4 aren't counted, since the whole cell rearranged. If they are counted, then by r²SCAN+rVV10's own states, at +2, +1, 0, −1, −2, −3 and −4, without the trapped one, (0/−2) lies 0.95 eV below the conduction-band bottom, (−2/−4) lies 0.24 eV below the conduction-band bottom and the uncounted state at a charge of −3 misses being stable by 0.36 eV.", "The remaining notes are on the crystal's structure and ground state.", "Learned potentials relaxed some other structures of this formula and put them higher, and DFT didn't calculate them, so one may still be lower."]}, "run_times": {"this_property": ["Our DFT code, r²SCAN single point, 2 runs (12 atoms): 7 s (30 k-points) and 13 s (108 k-points) on 4 vCPUs (AMD EPYC).", "Our DFT code, r²SCAN single point with band energies (12 atoms, 30 k-points, bands at 69 k-points): 7 s on 16 vCPUs (AMD EPYC).", "Our DFT code, r²SCAN single point with band energies (12 atoms, 30 k-points, bands at 11 k-points): 9 s on 4 vCPUs (AMD EPYC).", "Our DFT code, HSE06 single point with band energies (12 atoms, 30 k-points, bands at 2 k-points): 1.7 min on 16 vCPUs (Intel Xeon).", "Our DFT code, r²SCAN single point with band energies (12 atoms, 60 k-points, bands at 4 k-points): 12 s on 4 vCPUs (Intel Xeon).", "Our DFT code, r²SCAN DFPT Γ-point phonons, permittivity and Born charges with their ground state (12 atoms, 45 k-points, further k-points of its own for the field's response): 37 s on 16 vCPUs (Intel Xeon).", "pydefect, finite-size charge corrections, 37 runs: 2 s each on 4 vCPUs, summing to 74 s.", "Its runs, timed or not, include those on the perfect crystal, and any on an element, but not those behind its hull of competing phases."]}}